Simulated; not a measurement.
{"formula": "Li2FeGeO4", "space_group": "Pmn2_1", "property": "magnetic ground state among collinear orders", "method": {"name": "r²SCAN+U (U = 2.5 eV on Fe)", "program": "dft", "known_error": "On oxides and halides with a U in our tests, it told rightly whether a magnet has a net moment or is an antiferromagnet in 158 of 184, missed measured ordered moments by 0.3 μB on average, and gave an order to 10 of 11 that really have none. Its competing phases and elements may have used any of our builds. Put on one zero, their energies agreed within 0.13 meV per atom in nine of ten, but about one magnetic run in fifty ended in another state."}, "notes": ["The moments are spins alone, and a site's is that within a sphere whose radius is about 0.4 of its atom's shortest bond.", "A label such as O1 counts that element's sites, in the structure's order.", "In our tests on oxides, the gap in r²SCAN with a U missed measured ones by 0.5 eV on average, and was about as often too wide as too narrow."], "caution": "Some of these results are doubtful; see the notes after them.", "structure": {"cell": {"a": 6.437, "b": 5.41, "c": 5.007}, "sites": [["Li", "4b", 0.2497, 0.1683, 0], ["Fe", "2a", 0, 0.6854, 0.007], ["Ge", "2a", 0, 0.3324, 0.4919], ["O", "2a", 0, 0.3258, 0.1403], ["O", "2a", 0, 0.644, 0.5958], ["O", "4b", 0.2243, 0.1787, 0.6073]], "relaxed_in": "r²SCAN+U (U = 2.5 eV on Fe)", "starting_structure": "a calculated one from the Materials Project"}, "values": {"magnetic_order": "antiferromagnetic", "kind_of_order_is_decided_in_this_method": true, "net_moment_μB_per_formula_unit": 0.0, "site_moments_μB": {"Fe": [3.33, -3.33], "O1": [0.04, -0.04], "O3": [0.04, -0.04]}, "list_of_orders": [{"order": "the ground state's order (spins opposed in half of the Fe–Fe pairs at 4.54 Å, all at 5.01 Å, none at 5.41 Å and all at 6.44 Å)", "energy_meV_per_magnetic_atom": -4.0}, {"order": "spins opposed in half of the Fe–Fe pairs at 4.54 Å, all at 5.01 Å, all at 5.41 Å and all at 6.44 Å", "energy_meV_per_magnetic_atom": -3.6}, {"order": "spins opposed in half of the Fe–Fe pairs at 4.54 Å, all at 5.01 Å, none at 5.41 Å and none at 6.44 Å", "energy_meV_per_magnetic_atom": -3.3}, {"order": "spins opposed in half of the Fe–Fe pairs at 4.54 Å, all at 5.01 Å, all at 5.41 Å and none at 6.44 Å", "energy_meV_per_magnetic_atom": -3.0}, {"order": "spins opposed in all of the Fe–Fe pairs at 4.54 Å, none at 5.01 Å, none at 5.41 Å and none at 6.44 Å", "energy_meV_per_magnetic_atom": -0.3}, {"order": "parallel spins", "energy_meV_per_magnetic_atom": 0}]}, "ground_state": {"method": "r²SCAN+U", "program": "dft", "energy_above_hull_meV_per_atom": 0}, "notes_on_the_results": {"notes": ["By their coarse meshes of k-points, the list's energies can be several meV off.", "The lowest calculated mixture of competing phases rests on the fitted energy of Fe, with which that metal's compounds are usually off by 0.1 eV for each of its atoms, and seldom by over 0.3. Alloys and other metal-rich compounds of Fe are left out in r²SCAN+U, and one of them might lower the mixture.", "Spins are opposed in half of the Fe–Fe pairs at 4.54 Å and in all at 5.01 Å. The spins form alternating (101) layers, 4.0 Å apart.", "This is the lowest state found from 11 collinear starts. The list's distances and energies, per Fe, are from rougher runs with fewer k-points, on the structure relaxed from parallel spins. With the full k-points, and relaxed only where that promised a gain, this state lies 4.0 meV per Fe below parallel spins. Relaxing this order promised next to no gain, so its structure is the one to which the parallel start relaxed. The list leaves out further states, from −0.9 up.", "The electrons with a U may settle in several states, and this is the lowest that a search found in this cell."]}}